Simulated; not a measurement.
{"formula": "Bi3B6O14", "space_group": "P1", "property": "electric field gradients and quadrupole couplings", "method": {"name": "r²SCAN", "program": "dft", "known_error": "In our tests on 74 crystals, none a known magnet or with a U, 83 quadrupole couplings lay typically 10% from the measured ones, but small ones can be far off, and in four salts with nearly degenerate d orbitals Fe's Mössbauer splittings were mostly 1.6 to 3 times too large."}, "notes": ["The gradients are for atoms at rest. Vzz is the tensor's principal value of largest size. A coupling is the size of eQVzz/h, for the isotope's tabulated quadrupole moment Q (Stone, IAEA, INDC(NDS)-0833, 2021, and for Bi arXiv:2503.19488). A site's number counts its element's sites in the structure's order. The gradients are calculated with harder PAW data than usual, which can change the gradients at elements other than Bi by about a tenth.", "Spin–orbit coupling is left out, which can move the gradients at and beside Bi. In our tests it moved some heavy elements' by next to nothing, and Bi's in Bi₂Se₃ by over half.", "The gradients are those of the magnetic state, whose order, uneven filling of the orbitals or slight distortion can give a site a gradient or an asymmetry that the structure's symmetry forbids. Where it makes a site's atoms differ, the largest is given. An NQR line leaves out the hyperfine field of that order, which would split it.", "The remaining notes are on the crystal's structure and ground state.", "r²SCAN can choose the wrong magnetic order, or give one to a crystal that really has none."], "caution": "Some of these results are doubtful; see the notes after them.", "structure": {"cell": {"a": 6.614, "b": 6.581, "c": 6.58, "alpha": 58.82, "beta": 88.78, "gamma": 87.28}, "sites": [["Bi", "1a", 0, 0, 0], ["Bi", "1a", 0.3073, 0.6042, 0.5942], ["Bi", "1a", 0.5993, 0.3795, 0.1599], ["B", "1a", 0.1477, 0.4408, 0.1757], ["B", "1a", 0.3314, 0.1593, 0.5827], ["B", "1a", 0.4864, 0.0123, 0.987], ["B", "1a", 0.6406, 0.9018, 0.7023], ["B", "1a", 0.8866, 0.6255, 0.6533], ["B", "1a", 0.9901, 0.0493, 0.5062], ["O", "1a", -0.0044, 0.6275, 0.1122], ["O", "1a", 0.1491, 1.0288, 0.6691], ["O", "1a", 0.2896, 0.3986, 0.3735], ["O", "1a", 0.2972, 0.4682, 0.9904], ["O", "1a", 0.3136, 0.9242, 0.1459], ["O", "1a", 0.413, 0.2131, 0.7518], ["O", "1a", 0.4764, 0.0207, 0.5255], ["O", "1a", 0.5781, 0.8329, 0.9397], ["O", "1a", 0.6453, 0.0937, 0.0792], ["O", "1a", 0.6974, 0.6591, 0.7243], ["O", "1a", 0.8062, 0.0605, 0.6219], ["O", "1a", 0.9931, 0.8257, 0.4954], ["O", "1a", 0.9945, 0.4231, 0.7171], ["O", "1a", 1.0236, 0.2306, 0.2608]], "relaxed_in": "r²SCAN", "starting_structure": "a calculated one from the Materials Project"}, "values": {"sites": {"Bi1": {"Vzz_1e21_V_per_m2": -29.4, "asymmetry": 0.97, "Vzz_axis": "at 46° to its shortest bond (to O)", "isotope": "209Bi", "quadrupole_coupling_size_MHz": 300, "highest_NQR_line_MHz": 46.0}, "Bi2": {"Vzz_1e21_V_per_m2": -23.2, "asymmetry": 0.21, "Vzz_axis": "at 41° to its shortest bond (to O)", "isotope": "209Bi", "quadrupole_coupling_size_MHz": 237, "highest_NQR_line_MHz": 39.4}, "Bi3": {"Vzz_1e21_V_per_m2": 42.9, "asymmetry": 0.91, "Vzz_axis": "at 86° to its shortest bond (to O)", "isotope": "209Bi", "quadrupole_coupling_size_MHz": 438, "highest_NQR_line_MHz": 67.8}, "B1": {"Vzz_1e21_V_per_m2": 0.72, "asymmetry": 0.84, "isotope": "11B", "quadrupole_coupling_size_MHz": 0.71, "highest_NQR_line_MHz": 0.395}, "B2": {"Vzz_1e21_V_per_m2": 0.31, "asymmetry": 0.48, "isotope": "11B", "quadrupole_coupling_size_MHz": 0.302, "highest_NQR_line_MHz": 0.156}, "B3": {"Vzz_1e21_V_per_m2": 0.57, "asymmetry": 0.65, "isotope": "11B", "quadrupole_coupling_size_MHz": 0.557, "highest_NQR_line_MHz": 0.297}, "B4": {"Vzz_1e21_V_per_m2": 1.0, "asymmetry": 0.52, "isotope": "11B", "quadrupole_coupling_size_MHz": 0.981, "highest_NQR_line_MHz": 0.512}, "B5": {"Vzz_1e21_V_per_m2": 2.98, "asymmetry": 0.41, "isotope": "11B", "quadrupole_coupling_size_MHz": 2.93, "highest_NQR_line_MHz": 1.5}, "B6": {"Vzz_1e21_V_per_m2": -0.79, "asymmetry": 0.88, "isotope": "11B", "quadrupole_coupling_size_MHz": 0.771, "highest_NQR_line_MHz": 0.433}, "O1": {"Vzz_1e21_V_per_m2": 10.6, "asymmetry": 0.72, "isotope": "17O", "quadrupole_coupling_size_MHz": 6.54, "highest_NQR_line_MHz": 1.81}, "O2": {"Vzz_1e21_V_per_m2": -8.69, "asymmetry": 0.56, "isotope": "17O", "quadrupole_coupling_size_MHz": 5.38, "highest_NQR_line_MHz": 1.53}, "O3": {"Vzz_1e21_V_per_m2": 6.02, "asymmetry": 0.68, "isotope": "17O", "quadrupole_coupling_size_MHz": 3.73, "highest_NQR_line_MHz": 1.04}, "O4": {"Vzz_1e21_V_per_m2": -9.86, "asymmetry": 0.42, "isotope": "17O", "quadrupole_coupling_size_MHz": 6.1, "highest_NQR_line_MHz": 1.77}, "O5": {"Vzz_1e21_V_per_m2": -8.73, "asymmetry": 0.79, "isotope": "17O", "quadrupole_coupling_size_MHz": 5.41, "highest_NQR_line_MHz": 1.48}, "O6": {"Vzz_1e21_V_per_m2": -8.91, "asymmetry": 0.45, "isotope": "17O", "quadrupole_coupling_size_MHz": 5.52, "highest_NQR_line_MHz": 1.6}, "O7": {"Vzz_1e21_V_per_m2": 7.12, "asymmetry": 0.61, "isotope": "17O", "quadrupole_coupling_size_MHz": 4.41, "highest_NQR_line_MHz": 1.24}, "O8": {"Vzz_1e21_V_per_m2": -8.87, "asymmetry": 0.9, "isotope": "17O", "quadrupole_coupling_size_MHz": 5.49, "highest_NQR_line_MHz": 1.48}, "O9": {"Vzz_1e21_V_per_m2": -9.39, "asymmetry": 0.05, "isotope": "17O", "quadrupole_coupling_size_MHz": 5.81, "highest_NQR_line_MHz": 1.74}, "O10": {"Vzz_1e21_V_per_m2": 6.66, "asymmetry": 0.45, "isotope": "17O", "quadrupole_coupling_size_MHz": 4.12, "highest_NQR_line_MHz": 1.19}, "O11": {"Vzz_1e21_V_per_m2": 8.6, "asymmetry": 0.48, "isotope": "17O", "quadrupole_coupling_size_MHz": 5.32, "highest_NQR_line_MHz": 1.53}, "O12": {"Vzz_1e21_V_per_m2": 6.13, "asymmetry": 0.4, "isotope": "17O", "quadrupole_coupling_size_MHz": 3.8, "highest_NQR_line_MHz": 1.11}, "O13": {"Vzz_1e21_V_per_m2": 4.51, "asymmetry": 0.74, "isotope": "17O", "quadrupole_coupling_size_MHz": 2.79, "highest_NQR_line_MHz": 0.771}, "O14": {"Vzz_1e21_V_per_m2": 7.94, "asymmetry": 0.4, "isotope": "17O", "quadrupole_coupling_size_MHz": 4.91, "highest_NQR_line_MHz": 1.43}}}, "ground_state": {"method": "r²SCAN", "program": "dft", "energy_above_hull_meV_per_atom": 76, "magnetic_order": "ferromagnetic", "kind_of_order_is_decided_in_this_method": false}, "notes_on_the_results": {"notes": ["By Löwdin's projections, Bi1's p orbital along the axis of Vzz holds 0.55 electrons, and the two across it 0.46 each on average; Bi2's p orbital along the axis of Vzz holds 0.54 electrons, and the two across it 0.45 each on average; Bi3's p orbital along the axis of Vzz holds 0.43 electrons, and the two across it 0.53 each on average. These counts move charge from anions to cations, so they compare only between sites with like neighbours, and to about 0.03 electron. In our tests an imbalance of under 0.2 electron followed the gradient poorly.", "Where the asymmetry is near 1, Vzz's sign and axis say little.", "The remaining notes are on the crystal's structure and ground state.", "The crystal's relaxation moved far from the starting structure.", "Another structure of this formula, one from the Materials Project in space group P1 too but with its atoms arranged differently, lies 7 meV per atom below the crystal.", "The magnetic order is undecided, since the lowest states are too close to rank with confidence.", "In r²SCAN, a gap as narrow as this crystal's is often half the real one, or less.", "By the formula's charges, its Bi has a partly filled s shell, so in the real crystal those ions may split into two valences, and have no moments. In our tests the lowest forms of BaBiO₃, SrBiO₃ and BiO₂ had two Bi sites and no moments."]}, "run_times": {"this_property": ["r²SCAN single point with electric field gradients (23 atoms, 180 k-points, spin-polarised, 800 eV cutoff): 2.4 min on 16 vCPUs (AMD EPYC).", "r²SCAN single point (23 atoms, 180 k-points, spin-polarised): 1.7 min on 16 vCPUs (AMD EPYC).", "Together these used 65 vCPU-minutes."]}}